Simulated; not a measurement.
{"formula": "Mg4Zn3Ga4", "space_group": "P2/m", "property": "relaxed structure and formation energy", "method": {"name": "r²SCAN", "program": "dft", "known_error": "On alloys and other crystals with few anions or none in our tests, it missed measured formation enthalpies by 0.05 eV per atom and volumes by 1.5% on average. Its competing phases and elements may have used any of our builds. Put on one zero, their energies agreed within 0.13 meV per atom in nine of ten, but about one magnetic run in fifty ended in another state."}, "notes": ["The hull is built from a list of measured and predicted phases of these elements, in the same method. Most of those were relaxed by a learned potential and then loosely by DFT, which in a few left the potential's cell as it was.", "The states at the Fermi level are averaged over about 0.1 eV.", "A label such as Mg1 counts that element's sites, in the structure's order.", "The formation energy is relative to hcp Mg, hcp Zn and α-Ga.", "Our list of phases has no other structure of this formula, so none was compared."], "structure": {"cell": {"a": 4.269, "b": 3.263, "c": 14.185, "beta": 98.45}, "sites": [["Mg", "2m", 0.1805, 0, 0.3611], ["Mg", "2m", 0.4465, 0, 0.8943], ["Zn", "1b", 0, 0.5, 0], ["Zn", "2n", 0.3622, 0.5, 0.7239], ["Ga", "2n", 0.092, 0.5, 0.1828], ["Ga", "2n", 0.2733, 0.5, 0.5472]], "relaxed_in": "r²SCAN", "before_relaxation": {"source": "a calculated one from the Alexandria database", "space_group": "P-1", "cell": {"a": 3.046, "b": 4.447, "c": 14.981, "alpha": 97.08, "beta": 91.16, "gamma": 90.33}, "sites": [["Mg", "2i", 0.475, 0.5549, 0.102], ["Mg", "2i", 0.4946, 0.1806, 0.3597], ["Zn", "1a", 0, 0, 0], ["Zn", "2i", 0.016, 0.3637, 0.7261], ["Ga", "2i", 0.0012, 0.2731, 0.5485], ["Ga", "2i", 0.0148, 0.9062, 0.8189]]}}, "values": {"formation_energy_eV_per_atom": -0.091, "energy_above_hull_meV_per_atom": 69, "cohesive_energy_eV_per_atom": 2.15, "band_gap_eV": 0.0, "states_at_fermi_level_per_eV_per_atom": 0.27, "unenhanced_sommerfeld_coefficient_mJ_per_K2_per_mol_of_atoms": 0.65, "density_g_per_cm3": 4.86, "volume_Å3_per_atom": 17.77, "magnetic_order": "none", "dimensions_of_bonding": 3, "is_polar": false, "nearest_neighbours_Å": {"Zn–Ga": 2.48, "Mg–Ga": 2.89, "Mg–Zn": 2.89}, "neighbours": {"Mg1": "4 Zn at 2.94 Å, 8 Ga at 2.97 to 3.08 Å and 2 Mg at 3.26 Å", "Mg2": "4 Ga (2 at 2.89 and 2 at 2.90 Å), 6 Zn (2 at 2.89, 2 at 3.06 and 2 at 3.07 Å) and 3 Mg (1 at 2.97 and 2 at 3.26 Å)", "Zn1": "2 Ga at 2.56 Å (180° apart), 8 Mg (4 at 3.06 and 4 at 3.07 Å) and 2 Zn at 3.26 Å [cuboctahedron]", "Zn2": "3 Ga (1 at 2.48, 1 at 2.50 and 1 at 2.51 Å) and 6 Mg (2 at 2.89 and 4 at 2.94 Å)", "Ga1": "3 Zn (1 at 2.50, 1 at 2.51 and 1 at 2.56 Å) and 6 Mg (2 at 2.89, 2 at 2.90 and 2 at 2.99 Å)", "Ga2": "1 Zn at 2.48 Å, 2 Ga at 2.51 Å and 6 Mg (2 at 2.97, 2 at 2.98 and 2 at 3.08 Å)"}, "lowest_mixture_of_other_formulas": [{"formula": "MgGa2", "space_group": "P6_3/mmc", "share_of_atoms": 0.409, "formation_energy_eV_per_atom": -0.149, "structure_is_from": "the Materials Project"}, {"formula": "MgZn2", "space_group": "P6_3/mmc", "share_of_atoms": 0.409, "formation_energy_eV_per_atom": -0.165, "structure_is_from": "the Materials Project"}, {"formula": "MgGa", "space_group": "Cmcm", "share_of_atoms": 0.182, "formation_energy_eV_per_atom": -0.173, "structure_is_by_analogy": true}], "energy_above_that_mixture_meV_per_atom": 69}, "notes_on_the_results": {"notes": ["DFT reaches this structure both by itself and after a learned potential has taken the relaxation's first steps. No distortion of lower symmetry was looked for, except any that an order of spins or orbitals brings, so the crystal may be unstable against one.", "The crystal's structure is within 0.1 Å of space group Cmmm.", "The crystal's relaxation began in space group P-1 with 11 atoms in the primitive cell, and ended within 0.03 Å of the higher symmetry of space group P2/m.", "No moments survive from a start with parallel spins."]}, "run_times": {"relaxation_and_ground_state": ["The learned potential PET-MAD, first guess at the structure, which DFT may not use (11 atoms): 13 s on 4 vCPUs (AMD EPYC).", "r²SCAN single point, 2 runs (11 atoms, spin-polarised): 22 s (48 k-points) and 23 s (60 k-points) on 4 vCPUs (AMD EPYC).", "r²SCAN single point, 2 runs (11 atoms, 168 k-points, light settings): 9 s and 12 s (spin-polarised) on 16 vCPUs (AMD EPYC).", "r²SCAN relaxation, 3 runs (11 atoms): from 14 s (80 k-points, 7 steps) to 48 s (480 k-points, 7 steps) on 16 vCPUs (AMD EPYC), summing to 88 s.", "r²SCAN single point with band energies (11 atoms, 224 k-points, bands at 552 k-points): 23 s on 16 vCPUs (AMD EPYC).", "Together these used 39 vCPU-minutes."]}}